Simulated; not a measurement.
{"formula": "ScInTe3", "space_group": "Cmc2_1", "property": "point defect", "of": {"defect": "interstitial In"}, "method": {"name": "HSE06 supercell at one k-point, with the atoms held where r²SCAN+rVV10 left them after a search in PBEsol, and corrected for its size", "program": "VASP 6.6.1, with our DFT code for the band gap and the permittivities, and pydefect 0.10.1 for the correction", "known_error": "This sort of defect wasn't checked systematically, but donors' levels deeper than 0.1 eV were 0.3 eV from measured ones on average, and anion vacancies' 0.5 eV."}, "notes": ["Charges from +3 to +1 were calculated, in a supercell of 50 atoms whose images lie 11.1 Å apart. There, at one mean-value k-point, away from Γ, VASP relaxed nine defect structures with PBEsol, and then, with r²SCAN+rVV10, the best at each charge that the defect held. A relaxation stops, often at its first step in the second functional, once it is predicted to gain under 4 meV more in the first or 8 meV in the second, and that gain is counted. One that runs out of steps may have up to 50 meV left. The size correction (after Kumagai and Oba) uses a static permittivity of 9.3 to 18.2 by axis.", "Each charge's spin was chosen at a k-point that splits degenerate levels, and in PBEsol unless another came close there, so a higher one may be the true one. Only its likeliest places were calculated, so a lower one may have been missed. Only the nearest neighbours are listed, so longer bonds may be left out.", "The remaining notes are on the crystal's structure and ground state.", "Without spin–orbit coupling, a narrow gap in r²SCAN+rVV10 of a compound of Sb, Te, Hg or Tl can be too wide as well as too narrow.", "With spin–orbit coupling a gap in r²SCAN+rVV10 is usually too narrow, so it needn't be nearer the real one than the gap without."], "caution": "Some of these results are doubtful; see the notes after them.", "structure": {"cell": {"a": 4.281, "b": 21.829, "c": 7.065}, "sites": [["Sc", "4a", 0, 0.1675, 0], ["In", "4a", 0, 0.3809, 0.0804], ["Te", "4a", 0, 0.0582, 0.7542], ["Te", "4a", 0, 0.2683, 0.2816], ["Te", "4a", 0, 0.3964, 0.695]], "relaxed_in": "r²SCAN+rVV10", "starting_structure": "a calculated one from the Alexandria database"}, "values": {"host_band_gap_eV": 1.16, "stable_charges": [3, 2, 1, 0], "further_charges_may_be_stable": true, "transition_levels": [{"charges": "+3/+2", "above_valence_band_eV": 0.03, "below_conduction_band_eV": 1.13}, {"charges": "+2/+1", "above_valence_band_eV": 0.23, "below_conduction_band_eV": 0.93}, {"charges": "+1/0", "above_valence_band_eV": null, "below_conduction_band_eV": null}]}, "ground_state": {"method": "r²SCAN+rVV10", "program": "our DFT code", "energy_above_hull_meV_per_atom": 18, "magnetic_order": "none"}, "notes_on_the_results": {"notes": ["VASP then ran HSE06 on three of the defect's structures and on the perfect cell, with the atoms held. Those are the states that were stable in r²SCAN or might become so, and the hybrid hasn't tested any other charge. The valence-band top is the perfect cell's highest level, moved by r²SCAN's step from its k-point to the true top, and the gap of 1.2 eV is HSE06's by our DFT code. These values leave out spin–orbit coupling, which narrows the ground state's gap by 0.27 eV.", "As the Fermi level rises through the gap, the defect's charge goes from +3 to +2, then +1, then 0. (+3/+2) lies 0.03 eV above the valence-band top and 1.13 eV below the conduction-band bottom. (+2/+1) lies 0.23 eV above the valence-band top and 0.93 eV below the conduction-band bottom. (+1/0) isn't settled: at a charge of 0, its electron might trap itself in so polar a crystal, and no distortion that would trap it was calculated. It isn't known whether the defect can turn negative.", "Counting from the valence-band top, the study from r²SCAN+rVV10's energies, in the same gap, has (+2/+1) at 0.21 eV; (+1/0) not settled.", "At a charge of +3, it has 4 Te at 2.69 to 2.85 Å. At a charge of +2, with one unpaired electron and 35% of the atoms' spin on one In, it has 6 Te at 2.95 to 3.15 Å and 1 In at 3.29 Å. At a charge of +1, it has 6 Te at 3.01 to 3.21 Å and 1 In at 3.27 Å.", "That near the valence-band top, and at so high a charge, (+3/+2) and (+2/+1) may not lie in the gap at all, given the error of the correction for the cell's size.", "The charge +2 is stable by only 0.10 eV, which is within this method's error, so it may not be stable at all."]}, "run_times": {"this_property": ["Our DFT code, r²SCAN single point, 2 runs (10 atoms): 9 s (36 k-points) and 17 s (120 k-points) on 4 vCPUs (AMD EPYC 9R45).", "Our DFT code, r²SCAN single point with band energies (10 atoms, 60 k-points, bands at 103 k-points): 14 s on 16 vCPUs (AMD EPYC).", "Our DFT code, r²SCAN single point with band energies, 2 runs (10 atoms): 17 s (60 k-points, bands at 16 k-points) and 19 s (80 k-points, bands at 4 k-points) on 4 vCPUs.", "Our DFT code, HSE06 single point (10 atoms, 80 k-points): 1.8 min on 32 vCPUs (AMD EPYC).", "Our DFT code, r²SCAN DFPT Γ-point phonons, permittivity and Born charges with their ground state (10 atoms, 60 k-points, 240-point k-mesh for the density and further k-points of its own for the field's response): 16 min on 4 vCPUs (Intel Xeon Platinum 8488C).", "pydefect, finite-size charge corrections, 15 runs: 2 to 3 s each on 4 vCPUs, summing to 35 s.", "Its runs, timed or not, include those on the perfect crystal, and the semilocal search for the defect's structures."]}}